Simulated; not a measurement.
{"formula": "Li4GeS4", "space_group": "Pnma", "property": "the gap in a hybrid made for molecules, with unscreened exchange at long range", "method": {"name": "a long-range corrected hybrid, starting from the crystal as relaxed in r²SCAN", "program": "dft", "settings": {"hybrid": "LC-wPBE"}, "run_in": "LC-ωPBE", "as_run": ["The DFT code calculated the crystal as relaxed in r²SCAN, with no atom moved, in LC-ωPBE, which has no exact exchange at short range and 100% at long range, on PBE."], "in_general": "CAM-B3LYP (Yanai et al., 2004) and LC-ωPBE (Vydrov and Scuseria, 2006) lack a crystal's screening. Spin–orbit coupling and zero-point motion are left out. Allowing for those, in our tests CAM-B3LYP's gaps were 1 to 3 eV too wide in semiconductors and main-group oxides, and LC-ωPBE's 4 to 5, reaching 5 and 7 with partly filled d shells. CAM-B3LYP was within about 1 eV in alkali halides and alkaline-earth fluorides. The DFT code gives the levels and the moments. Our own scripts find the band edges, taking levels between the k-mesh's points from a like hybrid of shorter range."}, "notes": ["The DFT code calculated the crystal as relaxed in r²SCAN, with no atom moved, in LC-ωPBE, which has no exact exchange at short range and 100% at long range, on PBE."], "structure": {"cell": {"a": 14.056, "b": 7.744, "c": 6.172}, "sites": [["Li", "4a", 0, 0, 0], ["Li", "4c", 0.0874, 0.25, 0.3724], ["Li", "8d", 0.1778, 0.5012, 0.8135], ["Ge", "4c", 0.4112, 0.25, 0.851], ["S", "4c", 0.0621, 0.25, 0.7684], ["S", "4c", 0.414, 0.25, 0.2091], ["S", "8d", 0.1563, 0.5141, 0.2186]], "relaxed_in": "r²SCAN", "starting_structure": "a measured one from the Crystallography Open Database"}, "values": {"band_gap_by_LC-ωPBE_in_eV": 8.6}, "notes_on_the_results": {"notes": ["Band gap (LC-ωPBE): 8.60 eV, indirect, from Γ to a point near k = (0, 0, 0.33). The least direct gap is 8.63 eV, at Γ. r²SCAN's own gap is 2.97 eV, and its least direct gap is 3.04 eV. Here k is in the reciprocal axes of the conventional cell."]}, "run_times": {"this_calculation": ["LC-ωPBE single point (36 atoms, 18 k-points): 74 s on 32 vCPUs (AMD EPYC).", "The DFT code, double-range-separated hybrid single point with band energies (36 atoms, 18 k-points, bands at 7 k-points): 2.9 min on 32 vCPUs (AMD EPYC).", "Together these used 2.2 vCPU-hours."]}}